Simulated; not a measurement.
{"formula": "Ca3H5Cl", "space_group": "Cmcm", "property": "orbital make-up of the electronic states", "method": {"name": "r²SCAN, with Löwdin's projections of the states", "program": "our DFT code", "known_error": "In our tests on 61 crystals, our DFT code and VASP agreed within 0.05 eV on a centre and 1 point on a share nine times in ten, but another choice of orbitals often changes a share by 10 to 60% of itself, and typically moves a centre by 0.1 eV, or by 0.3 for an early metal's d and 0.7 for a metal's p."}, "notes": ["Our DFT code projects the states on free atoms' orbitals, made orthogonal by Löwdin's method, and our own script averages over energy, so counts and shares are approximate.", "A shell's centre is the mean energy of the middle 80% of its filled states, over all its element's atoms, and its marks are the means around their 10% and 90% points. Its count includes its share of the bonds, so a formally empty shell has one too.", "Energies are from the valence-band top, and states are counted down to −12 eV, or −17 for Cl 3p. A shell may have gaps between its marks, so its centre is a mean and needn't be a level. Weight in a distant band can pull a mark far out, and the centre too.", "The shares of the highest filled and the lowest empty state are means over any states that are degenerate with them. Those within 0.3 eV can differ, since a flatter band nearby can outweigh that state.", "The rest of the states lies in shells that aren't named, such as most elements' outer s, or in no orbital, as between the atoms. Most metals' empty p shells aren't projected on, so their neighbours' counts and shares take in part of that weight.", "The empty d shell of Ca is projected on for the shares, and not for the counts.", "The d shell of Ca is wide enough to take in part of the neighbours' states, so its weight in the filled states can be too high.", "The remaining notes are on the crystal's structure and ground state.", "The gap in r²SCAN is typically 20 to 30% too narrow, by our tests."], "structure": {"cell": {"a": 3.733, "b": 12.44, "c": 10.644}, "sites": [["Ca", "4c", 0, 0.0805, 0.25], ["Ca", "8f", 0, 0.3758, 0.0427], ["H", "4a", 0, 0, 0], ["H", "8f", 0, 0.1933, 0.0694], ["H", "8f", 0, 0.4574, 0.64], ["Cl", "4c", 0, 0.8469, 0.25]], "relaxed_in": "r²SCAN", "starting_structure": "a calculated one from the Alexandria database"}, "values": {"filled_shells": {"H 1s": {"electrons_per_atom": 1.7, "centre_eV": -2.58, "lower_mark_eV": -4.3, "upper_mark_eV": -1.3}, "Cl 3p": {"electrons_per_atom": 5.8, "centre_eV": -4.74, "lower_mark_eV": -5.5, "upper_mark_eV": -3.6}}, "shares_within_0.3_eV_of_the_valence_band_top_percent": {"H 1s": 70, "Ca 3d": 28, "Cl 3p": 1, "the rest": 1}, "shares_within_0.3_eV_of_the_conduction_band_bottom_percent": {"Ca 3d": 77, "H 1s": 3, "Cl 3p": 3, "the rest": 17}, "shares_of_the_highest_filled_state_percent": {"H 1s": 72, "Ca 3d": 26, "Cl 3p": 2, "the rest": 1}, "shares_of_the_lowest_empty_state_percent": {"Ca 3d": 74, "H 1s": 3, "Cl 3p": 2, "the rest": 20}}, "ground_state": {"method": "r²SCAN", "program": "our DFT code", "energy_above_hull_meV_per_atom": 26, "magnetic_order": "none"}, "run_times": {"this_property": ["Our DFT code, r²SCAN single point with density of states, 2 runs (18 atoms, 147 k-points, 1,536-point k-mesh for the density of states): 18 to 45 s each on 16 vCPUs.", "Of these, the runs added for the analysis of the shells (methods run: r²SCAN) used 12 vCPU-minutes.", "Of these, the runs added for the analysis of the band edges (methods run: r²SCAN) used 4.8 vCPU-minutes.", "A calculation may also rest on runs that weren't added for it."]}}